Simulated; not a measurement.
{"formula": "Ca2Au4Al3Ge", "space_group": "P-4m2", "property": "optical response and colour of a metal", "method": {"name": "r²SCAN", "program": "dft", "known_error": "In our tests on 21 metals, its reflectance near 633 nm missed the measured one by 4 percentage points in the median, but by 19 to 28 in copper, TiN and AuAl₂, and in an earlier test by 38 in VN."}, "notes": ["The spectrum is that of independent particles, without local fields or spin–orbit coupling. The free electrons' damping isn't calculated, but taken as 0.1 eV. The transitions between bands are smeared by 0.1 eV, and their lifetimes, which would smooth peaks and dips, are left out.", "A reflectance is a flat surface's at normal incidence, and the colour is that of its mirror reflection in daylight. They and ε are means over polarisations. The film is free-standing and has that mean ε, and the sunlight is AM1.5G. The sphere is far smaller than the wavelength, and a value for a range is a mean over photon energy.", "r²SCAN puts the filled d bands of Au too high, so any transitions from them begin too low, in a true metal by some tenths of an eV.", "The lowest plasmon is taken as the first energy at which ε₁ rises through zero with an ε₂ under 2, or under 5 if that zero is sharp. The strongest peak of energy loss can lie far higher. Over 8 eV ε₁ often grazes zero, so the plasmon can be many eV wide, and another zero could have counted. Its energy hasn't been tested against measurement."], "values": {"unscreened_plasma_energy_of_free_electrons_eV": 5.14, "least_unscreened_plasma_energy_over_polarisations_eV": 2.42, "polarisation_of_plasmon_and_onset": "across c", "lowest_plasmon_eV": 11.61, "interband_onset_eV": null, "reflectance_percent": {"450 nm": 60, "550 nm": 71, "633 nm": 75, "650 nm": 75}, "permittivity_at_633_nm": {"ε1": -17, "ε2": 15}, "interband_ε2": {"0.5 eV": 75, "0.75 eV": 69, "1 eV": 43, "1.25 eV": 29, "1.5 eV": 24, "2 eV": 13, "3 eV": 5.4, "5 eV": 5.5}, "plasmonic_quality_−ε1/ε2_at_633_nm": 1.2, "colour_CIELAB": {"L*": 87, "a*": -1, "b*": 9, "C*": 9}, "sunlight_absorbed_by_an_opaque_piece_percent": 28, "daylight_through_a_10_nm_film_percent": 31, "width_of_hyperbolic_range_eV": 0.0, "absorption_of_a_small_sphere_in_water_um2_per_um3": {"400 to 700 nm": 25, "700 to 1350 nm": 3.7}, "mean_interband_ε2_from_800_to_2500_nm": 47}, "structure": {"cell": {"a": 4.358, "c": 10.621}, "sites": [["Ca", "2g", 0, 0.5, 0.2499], ["Au", "1a", 0, 0, 0], ["Au", "1b", 0.5, 0.5, 0], ["Au", "2g", 0, 0.5, 0.6379], ["Al", "1c", 0.5, 0.5, 0.5], ["Al", "2g", 0, 0.5, 0.8731], ["Ge", "1d", 0, 0, 0.5]], "relaxed_in": "r²SCAN", "starting_structure": "a calculated one from the Alexandria database"}, "ground_state": {"method": "r²SCAN", "program": "dft", "energy_above_hull_meV_per_atom": 61, "magnetic_order": "none"}, "notes_on_the_results": {"notes": ["The free electrons' plasma energy is 5.14 eV (6.1 across c and 2.4 along c). The plasmon is given for light polarised across c, where the crystal conducts best. With the transitions between bands, the lowest plasmon lies at 11.61 eV, where that polarisation's ε₁ rises through zero and ε₂, with the free electrons' part, is 1.4.", "Up to 8 eV, the mean ε₂ of the transitions between bands has a local peak of 7.4 at 3.5 eV. For light polarised across c, the ε₂ of the transitions between bands is already over 1 at 0.3 eV, the lowest energy that is looked at, so no onset is given. A clear window, in which it stays under 1 just above the plasmon, is looked for only where the plasmon lies under 5 eV.", "At 633 nm, depending on the polarisation, it reflects 77% across c and 72% along c, a contrast of 5 points.", "The absorption of a small sphere of it in water has no strong, clear peak between 0.5 and 5 eV, but rises to 74 μm² per μm³ by 5 eV. The sphere's plasmon needs ε₁ near −3.5 and a small ε₂.", "From 2.92 eV to 3.50 eV, ε₁ is negative for one polarisation and positive for another, and that is the widest of several such stretches. But to count as hyperbolic it has to be larger in size than ε₂ in both, and no such range is 0.05 eV wide. Within that stretch it comes nearest at 3.12 eV, where ε is −4.1 + 5.3i across c and 2.2 + 7.3i along c."]}, "run_times": {"this_property": ["r²SCAN single point with independent-particle optics (10 atoms, 294 k-points, 147-point k-mesh for the optics, 132 bands, k·p interpolation between the k-points): 88 s on 4 vCPUs (AMD EPYC)."]}}